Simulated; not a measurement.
{"formula": "Ga7AlAs8", "space_group": "F-43m", "property": "a dopant's or impurity's charge states, levels and formation energy", "of": {"defect": "Fe on Al's site"}, "series": ["Guests on Al's site in Ga7AlAs8 (F-43m)", "Fe on Al's site in different crystals"], "results": {"r²SCAN": {"method": {"name": "r²SCAN supercell at one k-point, searched from several starting structures in PBEsol, corrected for its size, and set against HSE06's band edges, with the energies of the states that are stable or nearly so from a larger supercell of 128 atoms at four k-points", "program": "VASP 6.6.1 for the supercells and the alignment of the band edges, and our DFT code for the host's permittivities, gap in HSE06 and competing phases, with our own scripts for the search, the relaxations and the size correction", "known_error": "As it's run here, against 45 measured levels of 3d metals on a site (19 in Si or Ge), this method was 0.21 eV off on average, or 17% of the gap (101% at worst), and mostly too high, where guessing mid-gap is 24% off. Any that it didn't find in the gap (8) count as at its edge. That missed our pass mark, since it often mistook the change from one guest to another. As it's run here, 30 levels of 3d metals were 0.19 eV from measured ones on average, or 22% of their mean depth, and mostly too high. Any that it didn't find in the gap (1) count as at its edge. The tests of the method as it's run here weren't blind: the calculation, and our rules for which values count, were refined after results on those cases had been seen, though nothing was fitted to them. With earlier builds and no larger supercell, a blind test passed our mark on 28 levels of Ti to Cu, nearly all in tetrahedral semiconductors, whose depths were 0.18 eV from measured ones on average (21% of the mean depth), though both in gaps of over 3.5 eV were 0.8 eV too high. Formation energies were checked only for 8 interstitial 3d metals in Si, and were 0.43 eV (16%) from measured ones on average, and mostly too low.", "formation_energies": "They are VASP's, all lowered by 0.01 eV, which is our DFT code's difference from it on single points at a charge of −1, each with its own elements. That is because VASP's PAW files here are lighter."}, "values": {"host_band_gap_in_HSE06_eV": 1.48, "stable_charges": [0, -1], "transition_levels": [{"charges": "0/-1", "above_valence_band_eV": 0.73, "below_conduction_band_eV": 0.76}], "formation_energy_with_fermi_level_at_valence_band_top_eV": {"+1": 0.96, "0": 0.92, "-1": 1.64, "-2": 3.27}, "formation_energy_with_fermi_level_in_mid_gap_eV": 0.9, "growth_for_these_energies": {"favours_the_defect": "most", "chemical_potentials_from_elements_at_0_K_eV": {"Fe": -0.04, "Al": -1.07}, "in_equilibrium_with": ["solid FeAs from the Materials Project", "solid AlAs from the Materials Project"]}, "unpaired_electrons": {"0": 5, "-1": 4}}, "bader_charges": {"method": "Bader's partition of r²SCAN's density in our DFT code, on VASP's structures and spins, in units of e. They are usually much smaller than formal charges.", "by_the_cell's_charge": {"0": {"guest": 0.84, "atom_that_it_replaces": 2.1, "nearest_neighbours": [{"element": "As", "count": 4, "mean_charge": -0.79, "in_the_perfect_crystal": -1.11}]}, "−1": {"guest": 0.73, "atom_that_it_replaces": 2.1, "nearest_neighbours": [{"element": "As", "count": 4, "mean_charge": -0.81, "in_the_perfect_crystal": -1.11}]}}}, "second_code": {"method": "Our DFT code repeated the stable states in r²SCAN as single points on VASP's structures and spins, with its own PAW files and its own energies of the elements. It then searched each for a lower electronic state, with the spin free and the atoms held. The structures, the band edges, any change in a larger supercell and any hydrogen-like estimate are taken from the first calculation, so those aren't checked.", "levels_above_valence_band": {"(0/−1)": {"VASP_eV": 0.73, "dft_eV": 0.72, "difference_as_percent_of_the_gap": -0.6}}, "formation_energy_from_the_elements_in_mid_gap": {"VASP_eV": 1.94, "dft_eV": 1.93, "difference_as_percent": -0.5}, "search_by_charge": {"0": "It found no state more than 0.05 eV lower.", "−1": "It found no state more than 0.05 eV lower."}}}, "HSE06": {"method": {"name": "HSE06 supercell at one k-point, with the atoms relaxed from where r²SCAN left them after a search in PBEsol, and corrected for its size, with r²SCAN's changes of energy in a larger supercell of 128 atoms at four k-points", "program": "Our DFT code, after the semilocal runs in VASP 6.6.1, with our own scripts for the search, the relaxations and the size correction", "known_error": "As it's run here, against 45 measured levels of 3d metals on a site (19 in Si or Ge), this method was 0.18 eV off on average, or 16% of the gap (101% at worst), where guessing mid-gap is 24% off. Any that it didn't find in the gap (7) count as at its edge. That missed our pass mark, since it often mistook the change from one guest to another. As it's run here, 30 levels of 3d metals were 0.18 eV from measured ones on average, or 21% of their mean depth. Any that it didn't find in the gap (5) count as at its edge. The tests of the method as it's run here weren't blind: the calculation, and our rules for which values count, were refined after results on those cases had been seen, though nothing was fitted to them."}, "values": {"host_band_gap_eV": 1.48, "stable_charges": [0, -1], "transition_levels": [{"charges": "0/-1", "above_valence_band_eV": 0.4, "below_conduction_band_eV": 1.08}], "capture_of_a_carrier": {"check_of_the_relaxation_energy": {"method": "r²SCAN in VASP, on its own structures, corrected for each cell's size", "in_the_first_supercell_at_one_k_point_eV": 0.09, "in_128_atoms_with_four_k_points_eV": 0.11}, "charge_before": 0, "captures": "electron", "zero_phonon_line_eV": 1.08, "relaxation_energy_eV": 0.08, "mean_phonon_energy_meV": null, "huang_rhys_factor": null, "classical_barrier_to_nonradiative_capture_eV": null, "emission_peak_if_radiative_eV": 1.01, "emission_width_at_300_K_eV": 0.15}}}, "DD-RSH-CAM": {"method": {"name": "DD-RSH-CAM supercell at one k-point, with the atoms relaxed from where r²SCAN left them after a search in PBEsol, and corrected for its size, with r²SCAN's changes of energy in a larger supercell of 128 atoms at four k-points", "program": "Our DFT code, after the semilocal runs in VASP 6.6.1, with our own scripts for the search, the relaxations and the size correction", "known_error": "As it's run here, against 42 measured levels of 3d metals on a site (19 in Si or Ge), this method was 0.23 eV off on average, or 19% of the gap (89% at worst), where guessing mid-gap is 24% off. Any that it didn't find in the gap (7) count as at its edge. That missed our pass mark, since it often mistook the change from one guest to another. It gave no value for 3 more. As it's run here, 27 levels of 3d metals were 0.44 eV from measured ones on average, or 51% of their mean depth. We count that as a miss. Any that it didn't find in the gap (7) count as at its edge. It gave no value for 3 more, which may be the harder ones. The tests of the method as it's run here weren't blind: the calculation, and our rules for which values count, were refined after results on those cases had been seen, though nothing was fitted to them."}, "values": {"host_band_gap_eV": 1.71, "stable_charges": [0, -1], "transition_levels": [{"charges": "0/-1", "above_valence_band_eV": 0.42, "below_conduction_band_eV": 1.29}], "capture_of_a_carrier": {"check_of_the_relaxation_energy": {"method": "r²SCAN in VASP, on its own structures, corrected for each cell's size", "in_the_first_supercell_at_one_k_point_eV": 0.09, "in_128_atoms_with_four_k_points_eV": 0.11}, "charge_before": 0, "captures": "electron", "zero_phonon_line_eV": 1.29, "relaxation_energy_eV": 0.1, "mean_phonon_energy_meV": null, "huang_rhys_factor": null, "classical_barrier_to_nonradiative_capture_eV": null, "emission_peak_if_radiative_eV": 1.19, "emission_width_at_300_K_eV": 0.17}}}}, "formation_energy_from_the_elements_in_mid_gap": {"about": "The guest comes from its element at 0 K, and any atom that it replaces returns to its own, so no compound limits their chemical potentials. The Fermi level is in the middle of HSE06's gap, and each method has its own lowest charge there. The elements have r²SCAN's structures and magnetic orders in each method, but for weak moments and moves worth under 0.05 eV, and any change that r²SCAN found in a larger supercell is added in each. Unless it's noted otherwise, the r²SCAN and rev-vdW-DF2 values are VASP's, shifted by our DFT code's difference from it on single points in r²SCAN. The HSE06 value comes from the same code and supercells as its levels, with no dispersion forces. The rev-vdW-DF2 value comes from single points in VASP on r²SCAN's structures and spins, at each charge within 0.5 eV of the lowest in r²SCAN. HSE06's and rev-vdW-DF2's formation energies haven't been checked against measurements. HSE06's value rests on elemental Fe, and a hybrid is poorly suited to a magnetic metal.", "r²SCAN": {"program": "VASP, shifted towards our DFT code", "charge": -1, "energy_eV": 1.93}, "HSE06": {"program": "our DFT code", "charge": -1, "energy_eV": 1.32, "by_charge_with_fermi_level_at_valence_band_top_eV": {"0": 1.66, "−1": 2.06}}, "rev-vdW-DF2": {"program": "VASP, shifted towards our DFT code", "charge": -1, "energy_eV": 2.13}, "agreement": {"on_the_sign": "they agree", "spread_eV": 0.81, "spread_as_percent_of_the_mean_size": 45}}, "explaining_quantities": {"about": "These are for the first supercell, and the charges that came out stable, except those whose energy is only an estimate. Each functional relaxes from the last one's structure, and stops once it's predicted to gain under 8 meV more (16 in r²SCAN, after its first step), so distances may be a few hundredths of an Å off its own minimum, or still the last one's. One k-point can split bonds that should be equal, by as much as 6% for a soft centre in a narrow gap, and so a splitting of that size doesn't show a real distortion. A guest's move off its site may be false too. Orbitals are Kohn–Sham ones at the supercell's one k-point, which misses the band edges, and count from that functional's own valence-band top with no correction for the cell's charge, so they aren't transition levels. The nearest atoms needn't all be bonded.", "host_band_edges_on_r²SCAN's_structure_with_the_mean_potentials_aligned": {"r²SCAN": {"valence_band_top_eV": 0.0, "conduction_band_bottom_eV": 1.06}, "HSE06": {"valence_band_top_eV": -0.17, "conduction_band_bottom_eV": 1.31}}, "host_static_permittivity_in_r²SCAN_principal_values": [13.1, 13.1, 13.1], "r²SCAN": {"moments_and_shares": "within VASP's atomic spheres", "nearest_atoms_of_the_replaced_atom_Å": {"As": [2.45, 2.45, 2.45, 2.45]}, "by_charge": {"0": {"nearest_atoms_Å": {"As": [2.41, 2.43, 2.43, 2.43]}, "guest_off_its_site_Å": 0.01, "largest_move_of_a_host_atom_Å": 0.05, "the_cell's_moment_μB": 5, "moment_on_the_guest_μB": 3.57, "highest_filled_orbital": {"eV": -0.05, "percent_on_the_guest": 7}, "lowest_empty_orbital": {"eV": 0.75, "percent_on_the_guest": 86}}, "-1": {"nearest_atoms_Å": {"As": [2.41, 2.41, 2.42, 2.42]}, "guest_off_its_site_Å": 0.02, "largest_move_of_a_host_atom_Å": 0.06, "the_cell's_moment_μB": 4, "moment_on_the_guest_μB": 3.26, "highest_filled_orbital": {"eV": 0.42, "percent_on_the_guest": 86}, "lowest_empty_orbital": {"eV": 1.24, "percent_on_the_guest": 84}}}}, "HSE06": {"moments_and_shares": "Hirshfeld's and Voronoi's, in our DFT code", "nearest_atoms_of_the_replaced_atom_Å": {"As": [2.45, 2.45, 2.45, 2.45]}, "by_charge": {"0": {"nearest_atoms_Å": {"As": [2.43, 2.45, 2.45, 2.45]}, "guest_off_its_site_Å": 0.02, "largest_move_of_a_host_atom_Å": 0.03, "the_cell's_moment_μB": 5, "moment_on_the_guest_μB": 3.85, "highest_filled_orbital": {"eV": -0.13, "percent_on_the_guest": 2}, "lowest_empty_orbital": {"eV": 1.34, "percent_on_the_guest": 54}}, "-1": {"nearest_atoms_Å": {"As": [2.45, 2.45, 2.45, 2.46]}, "guest_off_its_site_Å": 0.02, "largest_move_of_a_host_atom_Å": 0.03, "the_cell's_moment_μB": 4, "moment_on_the_guest_μB": 3.53, "highest_filled_orbital": {"eV": -0.03, "percent_on_the_guest": 5}, "lowest_empty_orbital": {"eV": 2.0, "percent_on_the_guest": 3}}}}, "DD-RSH-CAM": {"moments_and_shares": "Hirshfeld's and Voronoi's, in our DFT code", "nearest_atoms_of_the_replaced_atom_Å": {"As": [2.44, 2.44, 2.44, 2.44]}, "by_charge": {"0": {"nearest_atoms_Å": {"As": [2.47, 2.47, 2.47, 2.47]}, "guest_off_its_site_Å": 0.02, "largest_move_of_a_host_atom_Å": 0.03, "the_cell's_moment_μB": 5, "moment_on_the_guest_μB": 4.25, "highest_filled_orbital": {"eV": -0.17, "percent_on_the_guest": 1}, "lowest_empty_orbital": {"eV": 1.8, "percent_on_the_guest": 53}}, "-1": {"nearest_atoms_Å": {"As": [2.49, 2.49, 2.49, 2.49]}, "guest_off_its_site_Å": 0.02, "largest_move_of_a_host_atom_Å": 0.06, "the_cell's_moment_μB": 4, "moment_on_the_guest_μB": 3.76, "highest_filled_orbital": {"eV": -0.06, "percent_on_the_guest": 3}, "lowest_empty_orbital": {"eV": 2.13, "percent_on_the_guest": 1}}}}}, "structure": {"host": {"relaxed_in": "r²SCAN", "relaxed_by": "our DFT code", "cell": {"a": 11.34}, "sites": [["Ga", "4a", 0, 0, 0], ["Ga", "24g", 0.0002, 0.25, 0.25], ["Al", "4b", 0.5, 0.5, 0.5], ["As", "16e", 0.3751, 0.3751, 0.3751], ["As", "16e", 0.875, 0.875, 0.875]], "starting_structure": "an ordered model of a disordered alloy, made by putting other elements into a structure from the Materials Project or the Crystallography Open Database and relaxing it with the learned potential PET-OMat"}, "defect_in_r²SCAN": {"supercell_vectors_Å": [[0.0, 11.34, 0.0], [-11.34, 0.0, 0.0], [0.0, 0.0, 11.34]], "the_16_nearest_atoms_from_the_guest_by_charge_Å": {"0": [["As", 1.39, 1.39, -1.39], ["As", -1.39, -1.39, -1.42], ["As", -1.39, 1.42, 1.39], ["As", 1.42, -1.39, 1.39], ["Ga", -2.82, -2.82, -0.02], ["Ga", 0.02, -2.82, 2.83], ["Ga", -2.82, 0.02, 2.83], ["Ga", 0.02, -2.82, -2.85], ["Ga", -2.82, 0.02, -2.85], ["Ga", 2.85, -2.82, -0.01], ["Ga", -2.82, 2.85, -0.01], ["Ga", 2.85, 0.02, 2.82], ["Ga", 0.02, 2.85, 2.82], ["Ga", 2.84, 0.02, -2.84], ["Ga", 0.01, 2.84, -2.84], ["Ga", 2.84, 2.84, -0.01]], "-1": [["As", -1.38, 1.42, 1.38], ["As", 1.42, -1.38, 1.38], ["As", -1.37, -1.37, -1.44], ["As", 1.39, 1.39, -1.4], ["Ga", -2.8, -2.8, -0.05], ["Ga", -2.81, 0.05, 2.81], ["Ga", 0.06, -2.81, 2.82], ["Ga", 2.85, -2.8, -0.01], ["Ga", -2.8, 2.85, -0.01], ["Ga", 2.85, 0.0, 2.81], ["Ga", 0.0, 2.85, 2.81], ["Ga", -2.81, 0.0, -2.85], ["Ga", 0.0, -2.81, -2.85], ["Ga", 2.83, 2.83, -0.04], ["Ga", 0.05, 2.84, -2.84], ["Ga", 2.84, 0.05, -2.84]]}}}, "notes": {"on all the methods": ["Charges from +1 to −3 were calculated, in a supercell of 64 atoms whose images lie 11.3 Å apart. There, at one mean-value k-point, away from Γ, VASP relaxed 40 defect structures with PBEsol, and then, with r²SCAN, the best at each charge that the defect held. A relaxation stops, often at its first step in the second functional, once it is predicted to gain under 4 meV more in the first or 8 meV in the second (16 after its first step), and that gain is counted. One that runs out of steps may have up to 50 meV left. The size correction (after Kumagai and Oba) uses a static permittivity of 13.1. Of the structures in PBEsol, 16 began from random distortions, at charges of +1, 0, −1 and −2. Where PBEsol left other forms near the best there, the lowest few were relaxed in r²SCAN too. That stage found no clearly lower state that is counted.", "Only the nearest neighbours are listed, so longer bonds may be left out.", "Every value leaves out spin–orbit coupling, which in r²SCAN narrows the host's gap by 0.10 eV (10%).", "The host was relaxed with its symmetry kept. On a coarser k-mesh that both codes took, VASP's gap with the supercell's PAW files differs from our DFT code's in HSE06 by −0.015 eV (−1.0%), and in DD-RSH-CAM by −0.066 eV (−3.8%). The conduction-band bottom is set by our DFT code's gap, so depths below it from VASP's cells would change by as much against VASP's own.", "DD-RSH-CAM's share of exact exchange comes from the electronic permittivity in r²SCAN, and wasn't made self-consistent. Fitted to the screening in the random-phase approximation on r²SCAN's bands, its inverse range is 1.20 Å⁻¹.", "The search can still miss a lower structure. In 91 settled defects of a random sample, twelve further random starting structures at each charge that they held lowered the least energy at some Fermi level by over 0.1 eV in 11, in r²SCAN's first supercell. The median of those falls was 0.4 eV (17% of the gap), and the largest 1.9 eV. Counting unstable charges too, 27 of 424 states fell by over 0.1 eV. This record's values include no such further random structures.", "To scale any error here, 0.1 eV is 6.7% of this crystal's gap in HSE06. The tests and other runs of ours that the methods' notes cite mostly used earlier builds of the programs."], "on r²SCAN": ["Aligned by the mean electrostatic potential, HSE06's valence-band top lies 0.17 eV below r²SCAN's, and its conduction-band bottom 0.25 eV above r²SCAN's, whose gap is 1.06 eV with the supercell's settings. Unless it is said below, a deep level stays put while those edges move, so its depth changes by that edge's shift.", "With r²SCAN, VASP also relaxed the states that are stable or nearly so in a larger supercell, of 128 atoms whose images lie 16.0 Å apart, and corrected them likewise. That changed their energies by −0.04 eV at +1, +0.02 eV at 0, +0.01 eV at −1 and +0.02 eV at −2. In that cell they and the perfect crystal were last relaxed with four k-points in place of one, which by itself changed their energies by up to 0.01 eV, except that a state with a trapped or a widely spread carrier kept one, and takes that change from a state without it. The results include those changes, while the structures and the relaxation that follows a capture are the first cell's. Any other charge takes the change of the nearest one that was repeated. Counting from the valence-band top, the first cell alone gave (0/−1) at 0.73 eV.", "No positive state was found to be stable in the gap (though the crossing (+1/0) lies only 0.05 eV inside the valence band).", "At a charge of −1, with four unpaired electrons and 92% of the atoms' spin on one Fe, it has 4 As at 2.41 Å, where Al had 4 As at 2.45 Å. At a charge of 0, with five unpaired electrons and 84% of the atoms' spin on one Fe, it has 4 As at 2.42 Å, where Al had 4 As at 2.45 Å.", "These energies put the crystal 2 meV per atom above its competing phases of other formulas, which is within the functional's error, so it is taken as level with them, which narrows the chemical potentials' range or fixes them.", "At a charge of 0 the defect can capture an electron from the conduction-band bottom, which frees 0.76 eV. The atoms then move, by 0.9 amu^½ Å in mass-weighted distance, and give 0.09 eV to phonons, so the emission peaks at 0.67 eV. They relax too little within the cell for the phonons' energy to be told from noise, but by a classical estimate the band is 0.16 eV wide at half its height at 300 K. As it came, that energy is 26 meV, for a Huang–Rhys factor of 3.3, which is only for information. The two states' parabolas cross 1.3 eV up, which is the classical barrier to capture without light. Any error in HSE06's gap passes into these energies. This isn't the light of a transition within Fe's own d or f shells, which wasn't calculated. With so little relaxation the barrier can't be told from noise either. In our tests of an earlier version of this method in GaN, emission peaks were 0.15 to 0.9 eV too low, or 4 to 26% of its gap.", "Where Fe has a partly filled d or f shell, its levels are less sure, since r²SCAN misplaces such a shell.", "At a charge of +1, where it isn't stable, the last carriers may be the band's own, which only so small a cell holds near the defect.", "The chemical potentials rest on energies at 0 K in r²SCAN, by our DFT code, of the elements, the host and any competing phases, each relaxed within its symmetry and searched for lower magnetic states in small cells. Those phases were picked from lists of known and predicted crystals by earlier calculations and learned potentials' estimates, so one may have been missed. Unmeasured cells that seem to be only the host with a little of the guest weren't counted.", "The formation energy depends only on the difference between the two chemical potentials, and other pairs may give the same."], "on HSE06": ["Our DFT code then relaxed the perfect cell and five of the defect's structures in HSE06, on the same lattice. The perfect cell's atoms hardly moved. The valence-band top and the gap of 1.48 eV are HSE06's by our DFT code for the crystal's own cell, whose atoms were relaxed likewise, but on a k-mesh and with its symmetry kept. That hardly changed the gap.", "At each structure's end our DFT code searched for a lower electronic state, with the net spin free. The atoms were held in that search, so it can miss a state that is lower only once they have moved. At a charge of +1 it found a state 0.16 eV lower, with a net moment of 4.0 μB, which isn't counted, since a carrier is in a band or a wide orbital there, which gains too much by exchange with itself in so small a cell.", "With r²SCAN, VASP also relaxed the states that are stable or nearly so in a larger supercell, of 128 atoms whose images lie 16.0 Å apart, and corrected them likewise. That changed their energies by −0.04 eV at +1, +0.02 eV at 0, +0.01 eV at −1 and +0.02 eV at −2. In that cell they and the perfect crystal were last relaxed with four k-points in place of one, which by itself changed their energies by up to 0.01 eV, except that a state with a trapped or a widely spread carrier kept one, and takes that change from a state without it. HSE06 wasn't run in that cell, and its energies at those charges are given the same changes. Any other charge takes the change of the nearest one that was repeated.", "As the Fermi level rises through the gap, the defect's charge goes from 0 to −1. (0/−1) lies 0.40 eV above the valence-band top and 1.08 eV below the conduction-band bottom. No positive state was found to be stable in the gap (though the crossing (+1/0) lies only 0.19 eV inside the valence band).", "Counting from the valence-band top, the study from r²SCAN's energies, in the same gap, has (0/−1) at 0.73 eV.", "At a charge of −1, with four unpaired electrons and 88% of the atoms' spin on one Fe, it has 4 As at 2.45 Å, where Al had 4 As at 2.45 Å. At a charge of 0, with five unpaired electrons and 77% of the atoms' spin on one Fe, it has 4 As at 2.44 Å, where Al had 4 As at 2.45 Å.", "The defect's own relaxation in HSE06 gained 0.06 eV at +1, 0.01 eV at 0, 0.04 eV at −1 and 0.03 eV at −2.", "At a charge of 0 the defect can capture an electron from the conduction-band bottom, which frees 1.08 eV. The atoms then move, by 0.9 amu^½ Å in mass-weighted distance, and give 0.08 eV to phonons, so the emission peaks at 1.01 eV. They relax too little within the cell for the phonons' energy to be told from noise, but by a classical estimate the band is 0.15 eV wide at half its height at 300 K. As it came, that energy is 29 meV, for a Huang–Rhys factor of 2.6, which is only for information. The two states' parabolas cross 3.3 eV up, which is the classical barrier to capture without light. Any error in HSE06's gap passes into these energies. This isn't the light of a transition within Fe's own d or f shells, which wasn't calculated. With so little relaxation the barrier can't be told from noise either. This hybrid's light, as it's calculated here, wasn't checked against measurement.", "Where Fe has a partly filled d or f shell, its levels are less sure, since its starting structures and spins come from semilocal functionals, and a hybrid too can misplace such a shell."], "on DD-RSH-CAM": ["Our DFT code then relaxed the perfect cell and five of the defect's structures in DD-RSH-CAM, on the same lattice. The perfect cell's atoms moved by up to 0.01 Å, which gained 0.00 eV, and the defect's structures were given the same moves beforehand. The valence-band top and the gap of 1.71 eV are DD-RSH-CAM's by our DFT code for the crystal's own cell, whose atoms were relaxed likewise, but on a k-mesh and with its symmetry kept. That hardly changed the gap. DD-RSH-CAM's share of exact exchange falls from 100% at short range to 9% at long range, which is the inverse of the crystal's electronic permittivity, and is half way between at 0.4 Å.", "At each structure's end our DFT code searched for a lower electronic state, with the net spin free. The atoms were held in that search, so it can miss a state that is lower only once they have moved. For the states that count it found none more than 0.03 eV lower.", "With r²SCAN, VASP also relaxed the states that are stable or nearly so in a larger supercell, of 128 atoms whose images lie 16.0 Å apart, and corrected them likewise. That changed their energies by −0.04 eV at +1, +0.02 eV at 0, +0.01 eV at −1 and +0.02 eV at −2. In that cell they and the perfect crystal were last relaxed with four k-points in place of one, which by itself changed their energies by up to 0.01 eV, except that a state with a trapped or a widely spread carrier kept one, and takes that change from a state without it. DD-RSH-CAM wasn't run in that cell, and its energies at those charges are given the same changes. Any other charge takes the change of the nearest one that was repeated.", "As the Fermi level rises through the gap, the defect's charge goes from 0 to −1. (0/−1) lies 0.42 eV above the valence-band top and 1.29 eV below the conduction-band bottom. No positive state was found to be stable in the gap.", "Counting from the valence-band top, the study from r²SCAN's energies, in HSE06's gap of 1.5 eV, has (0/−1) at 0.73 eV. That puts (0/−1) 0.76 eV below HSE06's conduction-band bottom.", "At a charge of −1, with four unpaired electrons and 94% of the atoms' spin on one Fe, it has 4 As at 2.49 Å, where Al had 4 As at 2.44 Å. At a charge of 0, with five unpaired electrons and 85% of the atoms' spin on one Fe, it has 4 As at 2.47 Å, where Al had 4 As at 2.44 Å.", "In DD-RSH-CAM some of the charge is in a band at a charge of +1 and −2, so those are left out.", "The defect's own relaxation in DD-RSH-CAM gained 0.05 eV at 0 and 0.14 eV at −1.", "At a charge of 0 the defect can capture an electron from the conduction-band bottom, which frees 1.29 eV. The atoms then move, by 1.0 amu^½ Å in mass-weighted distance, and give 0.10 eV to phonons, so the emission peaks at 1.19 eV. They relax too little within the cell for the phonons' energy to be told from noise, but by a classical estimate the band is 0.17 eV wide at half its height at 300 K. As it came, that energy is 29 meV, for a Huang–Rhys factor of 3.3, which is only for information. The two states' parabolas cross 3.7 eV up, which is the classical barrier to capture without light. Any error in DD-RSH-CAM's gap passes into these energies. This isn't the light of a transition within Fe's own d or f shells, which wasn't calculated. With so little relaxation the barrier can't be told from noise either. This hybrid's light, as it's calculated here, wasn't checked against measurement.", "Where Fe has a partly filled d or f shell, its levels are less sure, since its starting structures and spins come from semilocal functionals, and a hybrid too can misplace such a shell."]}, "run_times": ["HSE06 single point, with a search for lower states, in our DFT code, 2 runs (64 atoms): 649 to 1,650 s each on 8 vCPUs (Intel Xeon).", "HSE06 relaxation, with a search for lower states, in our DFT code, 6 runs (64 atoms): 321 to 3,081 s each on 8 vCPUs (AMD EPYC, Intel Xeon).", "HSE06 band edges of the host in our DFT code, 2 runs (16 atoms): 48 to 56 s each on 16 vCPUs (Intel Xeon).", "HSE06 relaxation of the host's own cell in our DFT code (16 atoms): 37 s on 16 vCPUs (Intel Xeon).", "DD-RSH-CAM single point, with a search for lower states, in our DFT code, 2 runs (64 atoms): 719 to 2,950 s each on 8 vCPUs (Intel Xeon).", "DD-RSH-CAM relaxation, with a search for lower states, in our DFT code, 6 runs (64 atoms): 286 to 8,362 s each on 8 vCPUs (AMD EPYC, Intel Xeon).", "DD-RSH-CAM band edges of the host in our DFT code, 2 runs (16 atoms): 64 to 87 s each on 16 vCPUs (AMD EPYC, Intel Xeon).", "DD-RSH-CAM relaxation of the host's own cell in our DFT code (16 atoms): 61 s on 8 vCPUs (AMD EPYC).", "HSE06 single point of a reference in our DFT code, 2 runs (1 atoms): 7 to 43 s each on 8 vCPUs (AMD EPYC).", "r²SCAN single point, with a search for lower states, in our DFT code, 3 runs (64 atoms): 197 to 254 s each on 8 vCPUs (AMD EPYC, Intel Xeon).", "r²SCAN single point of a reference in our DFT code, 2 runs (1 atoms): 3 to 4 s each on 8 vCPUs (AMD EPYC)."]}